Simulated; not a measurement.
{"formula": "Ba3Sc4O9", "space_group": "R-3m", "property": "phonon spectrum", "method": {"name": "harmonic phonons by finite displacements in r²SCAN", "program": "Our DFT code for the forces and phonopy 4.13 for the interpolation, with our own scripts for the force constants and sums", "known_error": "In our tests of r²SCAN, 11 of 136 crystals with a measured structure had an imaginary mode, and in 7 crystals whose lowest mode was at 20i to 73i cm⁻¹, VASP's lay within 9 cm⁻¹ of it."}, "notes": ["The force constants are from frozen waves at 4 distinct wavevectors, on a superlattice that is at least 11 Å across.", "The LO–TO splitting is from Born charges and ε∞ found by perturbation theory in our DFT code with r²SCAN.", "The zone's boundary is listed only where a wave doubles the cell.", "The dispersion's lines are in the reciprocal axes of the conventional cell, and run from Γ up to the wave that doubles the primitive cell. A point with * is interpolated, which is least sure for the lowest branches, and can make a real mode imaginary. At ζ = 0 the longitudinal modes have their shift for that direction.", "A negative frequency is an imaginary one.", "Wavevectors q are in the reciprocal axes of the conventional cell.", "The remaining notes are on the crystal's structure and ground state.", "The gap in r²SCAN is typically 20 to 30% too narrow, by our tests."], "caution": "Some of these results are doubtful; see the notes after them.", "values": {"has_imaginary_modes": true, "most_imaginary_frequency_cm-1": -87, "most_imaginary_at": "q = (0, 0, 3/2)", "highest_frequency_cm-1": 728, "optical_frequencies_at_gamma_cm-1": [-58, 62, 88, 88, 95, 97, 97, 114, 114, 137, 153, 158, 158, 163, 166, 166, 220, 220, 238, 290, 294, 294, 303, 303, 325, 325, 349, 360, 360, 360, 367, 367, 381, 381, 459, 459, 464, 491, 497, 497, 507, 507, 600, 659, 728], "frequencies_at_zone_boundary_cm-1": {"q = (0, 0, 3/2)": [-87, 44, 44, 67, 76, 76, 108, 108, 117, 122, 122, 124, 133, 133, 134, 147, 182, 191, 191, 226, 226, 228, 272, 272, 272, 314, 314, 334, 334, 358, 358, 362, 362, 376, 376, 418, 447, 460, 460, 481, 494, 494, 509, 509, 524, 655, 706, 712], "q = (0, 1/2, 1)": [46, 79, 83, 88, 90, 92, 105, 109, 111, 114, 132, 155, 156, 187, 189, 216, 224, 236, 239, 249, 253, 254, 265, 277, 279, 289, 291, 310, 312, 316, 348, 363, 365, 376, 408, 410, 418, 449, 453, 476, 497, 507, 510, 529, 606, 619, 659, 698], "q = (1/2, 0, 1/2)": [46, 81, 82, 88, 92, 93, 103, 105, 107, 123, 127, 167, 172, 174, 189, 202, 221, 224, 228, 247, 253, 255, 262, 281, 292, 292, 302, 311, 315, 339, 341, 353, 363, 367, 397, 422, 429, 456, 459, 468, 489, 507, 511, 521, 593, 618, 688, 690]}, "dispersion_cm-1": {"(ζ, 0, 0)": {"ζ = 0": [-58, 0, 0, 0, 62, 88, 88, 95, 97, 107, 114, 126, 137, 153, 158, 163, 166, 166, 178, 220, 222, 238, 290, 294, 303, 303, 303, 325, 349, 359, 360, 360, 360, 367, 381, 381, 398, 459, 464, 491, 491, 497, 507, 507, 600, 647, 659, 728], "ζ = 3/4*": [45, 49, 64, 80, 84, 97, 102, 102, 107, 123, 123, 150, 155, 163, 173, 186, 188, 195, 198, 227, 236, 245, 269, 285, 296, 303, 317, 321, 328, 329, 341, 365, 365, 379, 387, 404, 425, 455, 459, 478, 492, 510, 510, 513, 571, 637, 685, 705], "ζ = 1*": [-82, 37, 37, 66, 78, 78, 102, 107, 107, 117, 117, 123, 126, 142, 142, 154, 175, 184, 184, 224, 224, 234, 278, 278, 284, 310, 310, 335, 335, 354, 354, 367, 367, 376, 376, 406, 453, 459, 459, 483, 495, 495, 509, 509, 523, 656, 697, 720], "ζ = 3/2": [46, 79, 83, 88, 90, 92, 105, 109, 111, 114, 132, 155, 156, 187, 189, 216, 224, 236, 239, 249, 253, 254, 265, 277, 279, 289, 291, 310, 312, 316, 348, 363, 365, 376, 408, 410, 418, 449, 453, 476, 497, 507, 510, 529, 606, 619, 659, 698]}, "(ζ, ζ, 0)": {"ζ = 0": [-58, 0, 0, 0, 62, 88, 88, 95, 97, 107, 114, 126, 137, 153, 158, 163, 166, 166, 178, 220, 222, 238, 290, 294, 303, 303, 303, 325, 349, 359, 360, 360, 360, 367, 381, 381, 398, 459, 464, 491, 491, 497, 507, 507, 600, 647, 659, 728], "ζ = 1/3*": [48, 81, 81, 85, 88, 97, 106, 115, 123, 147, 153, 165, 168, 187, 196, 201, 211, 221, 230, 234, 248, 260, 273, 282, 283, 295, 298, 324, 331, 333, 341, 346, 362, 378, 388, 404, 425, 459, 460, 466, 490, 507, 520, 525, 608, 610, 680, 681], "ζ = 1/2": [46, 79, 83, 88, 90, 92, 105, 109, 111, 114, 132, 155, 156, 187, 189, 216, 224, 236, 239, 249, 253, 254, 265, 277, 279, 289, 291, 310, 312, 316, 348, 363, 365, 376, 408, 410, 418, 449, 453, 476, 497, 507, 510, 529, 606, 619, 659, 698]}, "(0, 0, ζ)": {"ζ = 0": [-58, 0, 0, 0, 78, 88, 88, 95, 97, 97, 114, 114, 137, 158, 158, 163, 163, 166, 166, 220, 220, 238, 294, 294, 303, 303, 325, 325, 337, 360, 360, 360, 367, 367, 381, 381, 459, 459, 464, 487, 497, 497, 507, 507, 521, 659, 683, 728], "ζ = 3/4*": [-76, 29, 29, 62, 81, 81, 87, 105, 105, 114, 115, 115, 129, 148, 148, 158, 171, 177, 177, 223, 223, 237, 284, 284, 297, 307, 307, 333, 333, 354, 354, 369, 369, 378, 378, 394, 457, 459, 459, 485, 496, 496, 508, 508, 522, 657, 692, 723], "ζ = 3/2": [-87, 44, 44, 67, 76, 76, 108, 108, 117, 122, 122, 124, 133, 133, 134, 147, 182, 191, 191, 226, 226, 228, 272, 272, 272, 314, 314, 334, 334, 358, 358, 362, 362, 376, 376, 418, 447, 460, 460, 481, 494, 494, 509, 509, 524, 655, 706, 712]}}, "density_of_states": {"bin_width_cm-1": 40, "percent_of_modes": [0, 5, 14, 7, 8, 7, 7, 10, 8, 7, 4, 6, 7, 1, 1, 2, 2, 3, 0], "percent_imaginary": 0.3}, "mean_frequency_cm-1": null, "zero_point_energy_meV_per_atom": null, "vibrational_entropy_J_per_K_mol_atoms": null, "isochoric_heat_capacity_J_per_K_mol_atoms": null}, "structure": {"cell": {"a": 5.789, "c": 23.816}, "sites": [["Ba", "3a", 0, 0, 0], ["Ba", "6c", 0, 0, 0.4211], ["Sc", "6c", 0, 0, 0.1577], ["Sc", "6c", 0, 0, 0.2821], ["O", "9e", 0.5, 0, 0], ["O", "18h", 0.1614, 0.8386, 0.7769]], "relaxed_in": "r²SCAN", "starting_structure": "a calculated one, made by putting other elements into a structure from the Materials Project or the Crystallography Open Database and relaxing it with the learned potential PET-OMat"}, "ground_state": {"method": "r²SCAN", "program": "our DFT code", "energy_above_hull_meV_per_atom": 0, "magnetic_order": "none"}, "notes_on_the_results": {"notes": ["There are imaginary modes at 2 of the 4 wavevectors that were calculated. The lowest calculated mode is 87i cm⁻¹ at q = (0, 0, 3/2). It has 100% of its kinetic energy on O, and moves the atoms mostly perpendicular to c. O moves furthest. So the crystal would distort at 0 K, unless zero-point motion prevents it. Heat can make such a structure stable, which harmonic phonons can't show.", "The optical frequencies at Γ are without the shift of the longitudinal modes, which takes none above the highest.", "The sums over the modes don't count as values, since they need every mode to be real. With every imaginary mode, which is 0.3% of all, taken as a real one of the same size, the sums over the zone give a mean frequency of 299 cm⁻¹, a zero-point energy of 55.5 meV per atom, and at 298 K an entropy of 23.3 and a heat capacity of 20.5 J/(K·mol of atoms)."]}, "run_times": {"this_property": ["Our DFT code, r²SCAN single point, 17 runs (16 atoms, 4×4×4 k-mesh): 8 to 22 s each on 4 vCPUs (AMD EPYC), summing to 5.3 min.", "Our DFT code, r²SCAN single point, 38 runs (32 atoms, 32 k-points): 11 to 32 s each on 16 vCPUs, summing to 10 min.", "Our DFT code, r²SCAN DFPT permittivity and Born charges with their ground state (16 atoms, 49 k-points, further k-points of its own for the field's response): 9 s on 16 vCPUs (AMD EPYC).", "phonopy, phonon spectrum and thermal properties from given force constants (16 atoms): 4 s on 4 vCPUs (AMD EPYC).", "phonopy, phonon density of states from given force constants (16 atoms): 6 s on 4 vCPUs (Intel Xeon).", "phonopy, phonon dispersion from given force constants (16 atoms): 1 s on 4 vCPUs (Intel Xeon).", "Together these used 3.1 vCPU-hours."]}}